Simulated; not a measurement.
{"formula": "BaYCuTe3", "space_group": "P2_1/m", "property": "band gap under pressure", "method": {"name": "r²SCAN+rVV10, from cells of slightly less and more volume with the shape and atoms relaxed, at 0 K", "program": "dft", "known_error": "In our tests of r²SCAN on nine mostly stiff crystals without moments, the gap's dE/d ln V was on average 1.0 eV from the measured one and its dE/dP 7 meV per GPa, though a soft crystal's error per GPa can be many times that."}, "notes": ["The slopes leave out spin–orbit coupling, which can change them.", "The remaining notes are on the crystal's structure and ground state.", "r²SCAN+rVV10 puts Cu's and Ag's filled d levels too high, so such a compound's gap is typically 0.6 to 1.1 eV too narrow, and can close."], "structure": {"cell": {"a": 9.337, "b": 4.401, "c": 9.774, "beta": 105.12}, "sites": [["Ba", "2e", 0.1903, 0.25, 0.2473], ["Y", "2e", 0.6745, 0.25, 0.1576], ["Cu", "2e", 0.0759, 0.25, 0.5827], ["Te", "2e", 0.1054, 0.25, 0.8641], ["Te", "2e", 0.5521, 0.25, 0.8295], ["Te", "2e", 0.7847, 0.25, 0.4759]], "relaxed_in": "r²SCAN+rVV10", "starting_structure": "a calculated one from the Alexandria database"}, "values": {"gap_slope_with_pressure_meV_per_GPa": -32.7, "gap_slope_with_log_volume_eV": 1.27, "least_direct_gap_slope_with_log_volume_eV": 1.27, "hydrostatic_bulk_modulus_GPa": 38.7}, "ground_state": {"method": "r²SCAN+rVV10", "program": "dft", "energy_above_hull_meV_per_atom": 27, "band_gap_eV": 0.56, "band_gap_with_spin_orbit_eV": 0.48, "magnetic_order": "none"}, "notes_on_the_results": {"notes": ["With 2% less and more volume (steps of 0.02 in ln V), and the shape and atoms relaxed, the pressure changes by +0.81 and −0.74 GPa, which is a bulk modulus of 38.7 GPa. Each 1% of volume changes a by 0.44%, b by 0.23% and c by 0.32%, and the angles too.", "The r²SCAN+rVV10 gap changes by −26 meV when squeezed and by +24 meV when stretched, so dE/d ln V is 1.27 eV and dE/dP is −32.7 meV per GPa.", "The gap stays direct, so the least direct gap has nearly the same slope.", "The remaining notes are on the crystal's structure and ground state.", "The crystal lies 27 meV per atom above another structure of this formula, a measured one (COD 1522271) in space group Cmcm."]}, "run_times": {"this_property": ["r²SCAN+rVV10 relaxation in a fixed cell, 9 runs (12 atoms, 100 k-points): from 9 s (3 steps) to 52 s (5 steps) on 16 vCPUs, summing to 3.7 min.", "r²SCAN+rVV10 single point with band energies, 3 runs (12 atoms, 60 k-points, bands at 32 k-points): 5 to 11 s each on 16 vCPUs, summing to 21 s.", "Together these used 65 vCPU-minutes."]}}